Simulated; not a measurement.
{"formula": "Rb3Np3SnS8", "space_group": "R-3m", "property": "relaxed structure and formation energy", "method": {"name": "r²SCAN+rVV10", "program": "dft", "known_error": "On compounds of Pa to Cm in our tests, with or without rVV10, it missed over 50 measured formation enthalpies by 0.07 to 0.08 eV per atom and 147 volumes by 2.2% on average. Its competing phases and elements may have used any of our builds. Put on one zero, their energies agreed within 0.13 meV per atom in nine of ten, but about one magnetic run in fifty ended in another state."}, "notes": ["A learned potential took the relaxation's first steps, and DFT finished it. No distortion of lower symmetry was looked for, except any that an order of spins or orbitals brings, so the crystal may be unstable against one.", "The hull is built from a list of measured and predicted phases of these elements, in the same method. Most of those were relaxed by a learned potential and then loosely by DFT, which in a few left the potential's cell as it was.", "In our tests the cohesive energies of Th to Cm missed by up to 1 eV per atom.", "A label such as S1 counts that element's sites, in the structure's order.", "The formation energy is relative to bcc Rb, α-Np, grey Sn and orthorhombic S₈.", "Our list of phases has no other structure of this formula, so none was compared.", "A partly filled 5f shell has several states in r²SCAN, and a calculation can end in one that is up to 0.1 eV per atom above the lowest, with another gap and another ranking of the magnetic orders.", "The moments on neptunium are the spins alone, without the orbital moment, which opposes the spin and is usually as large or larger. The real moments on neptunium, and their order, may be quite different, or they may vanish.", "Neptunium has no stable isotope, so this crystal is radioactive.", "r²SCAN+rVV10 can choose the wrong magnetic order, or give one to a crystal that really has none."], "caution": "Some of these results are doubtful; see the notes after them.", "structure": {"cell": {"a": 8.18, "c": 22.932}, "sites": [["Rb", "9d", 0.5, 0, 0.5], ["Np", "9e", 0.5, 0, 0], ["Sn", "3a", 0, 0, 0], ["S", "6c", 0, 0, 0.2681], ["S", "18h", 0.1701, 0.8299, 0.6045]], "relaxed_in": "r²SCAN+rVV10", "before_relaxation": {"source": "a calculated one from the Alexandria database", "space_group": "R-3m", "cell": {"a": 8.225, "c": 22.961}, "sites": [["Rb", "9d", 0.5, 0, 0.5], ["Np", "9e", 0.5, 0, 0], ["Sn", "3a", 0, 0, 0], ["S", "6c", 0, 0, 0.2704], ["S", "18h", 0.1578, 0.8422, 0.6048]]}}, "values": {"formation_energy_eV_per_atom": -1.636, "energy_above_hull_meV_per_atom": 39, "cohesive_energy_eV_per_atom": 4.66, "band_gap_eV": 0.13, "gap_is_direct": false, "least_direct_gap_eV": 0.17, "density_g_per_cm3": 5.03, "volume_Å3_per_atom": 29.53, "magnetic_order": "antiferromagnetic", "kind_of_order_is_decided_in_this_method": false, "net_moment_μB_per_formula_unit": 0.0, "dimensions_of_bonding": 3, "is_polar": false, "nearest_neighbours_Å": {"Sn–S": 2.72, "Np–S": 2.78, "Rb–S": 3.31}, "neighbours": {"Rb": "6 S (2 at 3.31 and 4 at 3.35 Å)", "Np": "6 S (4 at 2.78 and 2 at 2.80 Å) [NpS₆ octahedron, angles 83 to 97°]", "Sn": "6 S at 2.72 Å [SnS₆ octahedron, angles 85 to 95°]", "S1": "3 Np at 2.80 Å and 3 Rb at 3.31 Å", "S2": "1 Sn at 2.72 Å, 2 Np at 2.78 Å and 2 Rb at 3.35 Å"}, "lowest_mixture_of_other_formulas": [{"formula": "Np3S5", "space_group": "Pnma", "share_of_atoms": 0.533, "formation_energy_eV_per_atom": -2.07, "structure_is_from": "the Materials Project"}, {"formula": "Rb3SnS3", "space_group": "P2_1/c", "share_of_atoms": 0.467, "formation_energy_eV_per_atom": -1.224, "structure_is_by_analogy": true}], "energy_above_that_mixture_meV_per_atom": 39}, "notes_on_the_results": {"notes": ["The lowest orders lie so close that the rougher and the final runs rank them differently, so the kind of order isn't decided.", "Through its 6 S, Np shares edges with 4 Np and 2 Sn. Through its 6 S, Sn shares edges with 6 Np. That count leaves out Rb.", "In its magnetic order, a distortion shifts atoms by up to 0.03 Å, which is averaged out in the structure that is given. Before that averaging, 1/3 of Np has 6 S at 2.79 to 2.82 Å and 2/3 has 6 S at 2.76 to 2.79 Å.", "Its gap is called direct or indirect in the zone of the magnetic cell, which is 4 times as large as the crystal's primitive cell and folds its bands. r²SCAN puts the filled 5f levels of neptunium too high and the empty ones too low, so the real gap may be much wider than r²SCAN's.", "A further run with spin–orbit coupling didn't finish."]}, "run_times": {"relaxation_and_ground_state": ["The learned potential PET-OMat, first guess at the structure, which DFT may not use (15 atoms): 7 s on 4 vCPUs (AMD EPYC).", "r²SCAN+rVV10 single point (15 atoms, 25 k-points, spin-polarised): 2.5 min on 4 vCPUs (Intel Xeon).", "r²SCAN+rVV10 single point, 13 runs (spin-polarised): from 60 s (15 atoms, 108 k-points, light settings) to 52 min (60 atoms, 64 k-points, light settings) on 16 vCPUs, summing to 2.2 h.", "r²SCAN+rVV10 single point, 2 runs (spin-polarised): 70 min (30 atoms, 128 k-points) and 1.9 h (60 atoms, 64 k-points) on 32 vCPUs (Intel Xeon).", "r²SCAN+rVV10 relaxation (15 atoms, 108 k-points, spin-polarised, 7 steps): 9.2 min on 16 vCPUs (Intel Xeon).", "r²SCAN+rVV10 relaxation, 4 runs (spin-polarised): from 41 min (30 atoms, 24 k-points, 5 steps) to 4.0 h (30 atoms, 128 k-points, 9 steps) on 32 vCPUs, summing to 7.8 h.", "r²SCAN+rVV10 relaxation, with its SCF unconverged, 4 runs (spin-polarised): from 8.4 min (30 atoms, 24 k-points) to 83 min (60 atoms, 24 k-points, 2 steps) on 16 vCPUs, summing to 2.4 h.", "r²SCAN+rVV10 single point, with its SCF unconverged, 2 runs (spin-polarised): 32 min (30 atoms, 128 k-points) and 38 min (60 atoms, 64 k-points) on 16 vCPUs (Intel Xeon).", "r²SCAN+rVV10 single point with band energies, with its SCF unconverged, 7 runs (60 atoms, 64 k-points, spin-polarised): from 46 min to 2.0 h (both of those: bands at 31 k-points) on 16 vCPUs (Intel Xeon), summing to 8.5 h.", "r²SCAN+rVV10 single point with band energies, 4 runs (60 atoms, 64 k-points, spin-polarised): from 74 min (bands at 46 k-points) to 1.8 h (bands at 31 k-points) on 32 vCPUs (Intel Xeon), summing to 6.2 h.", "r²SCAN+rVV10 single point with band energies (60 atoms, 9 k-points, bands at 11 k-points, spin-polarised): 60 min on 16 vCPUs (Intel Xeon).", "r²SCAN+rVV10+SOC single point with band energies, with its SCF unconverged (60 atoms, 9 k-points, bands at 11 k-points): 3.2 h on 16 vCPUs (Intel Xeon).", "r²SCAN+rVV10+SOC single point with band energies, unfinished (60 atoms, 9 k-points, bands at 11 k-points): 5.0 h on 16 vCPUs (Intel Xeon).", "Together these used 924 vCPU-hours."]}}